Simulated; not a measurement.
{"formula": "Zn3Ga", "space_group": "Pm-3m", "property": "orbital make-up of the electronic states", "method": {"name": "r²SCAN, with Löwdin's projections of the states", "program": "our DFT code", "known_error": "In our tests on 61 crystals, our DFT code and VASP agreed within 0.05 eV on a centre and 1 point on a share nine times in ten, but another choice of orbitals often changes a share by 10 to 60% of itself, and typically moves a centre by 0.1 eV, or by 0.3 for an early metal's d and 0.7 for a metal's p."}, "notes": ["Our DFT code projects the states on free atoms' orbitals, made orthogonal by Löwdin's method, and our own script averages over energy, so counts and shares are approximate.", "A shell's centre is the mean energy of the middle 80% of its filled states, over all its element's atoms, and its marks are the means around their 10% and 90% points. Its count includes its share of the bonds, so a formally empty shell has one too.", "In our tests against measurement (in arXiv:1505.05245 and arXiv:2007.11150), r²SCAN put the d states of Zn and Cd 1.6 to 3.2 eV too high.", "Energies are from the Fermi level, and states are counted down to −17 eV. A shell may have gaps between its marks, so its centre is a mean and needn't be a level. Weight in a distant band can pull a mark far out, and the centre too.", "Densities of states are of both spins, and are converged to about 5%, except beside narrow peaks and in dips. Those at the Fermi level are averaged over about 0.1 eV, so beside a steep edge they take in its tail."], "caution": "Some of these results are doubtful; see the notes after them.", "values": {"filled_shells": {"Zn 3d": {"electrons_per_atom": 10.0, "centre_eV": -7.9, "lower_mark_eV": -8.4, "upper_mark_eV": -7.4}, "Ga 4s": {"electrons_per_atom": 1.7, "centre_eV": -6.57, "lower_mark_eV": -10.2, "upper_mark_eV": -1.7}, "Ga 4p": {"electrons_per_atom": 3.3, "centre_eV": -4.05, "lower_mark_eV": -8.6, "upper_mark_eV": -0.8}}, "states_at_the_fermi_level_per_eV_per_atom": 0.28, "mean_states_per_eV_per_atom_in_ranges_from_the_fermi_level": {"−1.5 to 0 eV": 0.29, "−0.3 to 0 eV": 0.27, "0 to 0.3 eV": 0.26, "0 to 1.5 eV": 0.28}, "shares_at_the_fermi_level_percent": {"Ga 4p": 35, "Ga 4s": 6, "Zn 3d": 3, "the rest": 57}, "states_at_the_fermi_level_per_eV_per_atom_of_its_element": {"Zn 3d": 0.011, "Ga 4s": 0.066, "Ga 4p": 0.39}}, "structure": {"cell": {"a": 3.921}, "sites": [["Zn", "3c", 0, 0.5, 0.5], ["Ga", "1a", 0, 0, 0]], "relaxed_in": "r²SCAN", "starting_structure": "a calculated one, made by putting other elements into a structure from the Materials Project or the Crystallography Open Database and relaxing it with the learned potential PET-OMat"}, "ground_state": {"method": "r²SCAN", "program": "our DFT code", "energy_above_hull_meV_per_atom": 66, "magnetic_order": "none"}, "notes_on_the_results": {"notes": ["Within 1.5 eV of the Fermi level the density of states, per eV and atom and averaged over about 0.1 eV, is highest (0.33) at the upper end of that range. Within 1.5 eV of the Fermi level it is lowest (0.26) at +0.10 eV.", "The rest of the states lies in shells that aren't named, such as most elements' outer s, or in no orbital, as between the atoms. At the Fermi level it is so large that the named shells are a poor description. Most metals' empty p shells aren't projected on, so their neighbours' counts and shares take in part of that weight."]}, "run_times": {"this_property": ["Our DFT code, r²SCAN single point with density of states (4 atoms, 9×9×9 k-mesh, 17×17×17 k-mesh for the density of states): 6 s on 4 vCPUs (AMD EPYC)."]}}